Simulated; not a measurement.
{"formula": "GdTm(PO4)2", "space_group": "I-4m2", "property": "refractive index and optical absorption", "method": {"name": "r²SCAN by independent particles, moved to HSE06's gap, without excitons, local fields, phonons or spin–orbit coupling", "program": "our DFT code", "known_error": "We have no test on magnets or with 4f electrons held in the core, and in our tests on 54 other crystals with direct gaps over 1.2 eV, it missed the refractive index measured below the gap by 3% on average."}, "notes": ["In a magnet one shift for all transitions is crude, and those within an ion's own shell, which colour many such crystals, are missing. The 4f electrons of Tm are held in the core, so every transition from or to them is missing, and the real crystal can absorb light below these onsets. r²SCAN misplaces the f levels of Gd, so the transitions from or to them are unreliable.", "Spin–orbit coupling, which is left out, may lower the onsets.", "The onsets share the error of HSE06's gap. In our tests on 19 crystals other than halides to which it gave over 6 eV, HSE06 missed the measured gap, mostly an edge of absorption, by 0.65 eV on average, and was usually too narrow.", "The remaining notes are on the crystal's structure and ground state.", "Tm is calculated as trivalent, with its 4f electrons held in the core, so their moment and levels are left out. Its PAW file is pslibrary's, regenerated with an added f projector that was set by agreement with VASP.", "Tm's empty 4f level may really lie below the conduction band, and narrow the gap.", "The gap in r²SCAN is usually too narrow, unless a real 4f level lies inside it.", "r²SCAN can choose the wrong magnetic order, or give one to a crystal that really has none."], "caution": "The crystal's structure or ground state is in some doubt; see the notes after the results.", "structure": {"cell": {"a": 6.898, "c": 6.022}, "sites": [["Gd", "2a", 0, 0, 0], ["Tm", "2c", 0, 0.5, 0.25], ["P", "2b", 0, 0, 0.5], ["P", "2d", 0, 0.5, 0.75], ["O", "8i", 0.1771, 0, 0.6568], ["O", "8i", 0.3274, 0, 0.0881]], "relaxed_in": "r²SCAN", "starting_structure": "a guess, made by putting other elements into another crystal's structure, and relaxing or resizing it with learned potentials"}, "values": {"refractive_index_at_long_wavelengths": 1.7, "electronic_permittivity": 2.87, "refractive_index_at_589_nm": 1.71, "refractive_index_at_589_nm_by_polarisation": {"across c": 1.68, "along c": 1.75}, "birefringence_at_long_wavelengths": 0.065, "birefringence_at_589_nm": 0.066, "abbe_number": 91, "onset_of_direct_absorption_at_1_per_μm_eV": 7.97, "onset_above_band_gap_eV": 0.1, "onset_of_direct_absorption_at_10_per_μm_eV": 9.44, "direct_absorption_at_589_nm_per_μm": 0, "efficiency_of_an_ideal_solar_cell_0.5_μm_thick_by_direct_absorption_percent": 0.0}, "ground_state": {"method": "r²SCAN", "program": "our DFT code", "energy_above_hull_meV_per_atom": 8, "magnetic_order_without_the_4f_moments_of_Tm": "ferromagnetic", "kind_of_order_is_decided_in_this_method": false}, "notes_on_the_results": {"notes": ["Every transition is moved up by 2.55 eV, which makes the least direct gap 7.91 eV, as in HSE06. The band gap in HSE06 is 7.87 eV, and without phonons nothing is absorbed between the two.", "The transition across r²SCAN's least direct gap, at Γ, is weak: its Kane energy 2|p|²/m is 0.06 eV, as a mean over polarisations (0.09 across c and 0.00 along c). That is summed over the 5 transitions within about 0.03 eV of the lowest. The first transition at that point whose mean Kane energy is 1 eV or more lies 1.96 eV higher.", "Up to 15 eV, the mean ε₂, smoothed by 0.1 eV, has peaks of 0.32 at 8.3 eV, 4.2 at 12.1 eV and 3.8 at 13.8 eV.", "The remaining notes are on the crystal's structure and ground state.", "The magnetic order is undecided, since the lowest states are too close to rank with confidence."]}, "run_times": {"this_property": ["Our DFT code, HSE06 single point with band energies (12 atoms, 32 k-points, bands at 3 k-points, spin-polarised): 51 s on 16 vCPUs (AMD EPYC).", "Our DFT code, r²SCAN single point with independent-particle optics (12 atoms, 256 k-points, 98 bands, k·p interpolation between the k-points, spin-polarised): 55 s on 4 vCPUs (AMD EPYC).", "Our DFT code, r²SCAN single point with independent-particle optics (12 atoms, 256 k-points, 1 k-point for the optics, 39 empty bands, spin-polarised): 41 s on 4 vCPUs (AMD EPYC).", "Together these used 20 vCPU-minutes."]}}